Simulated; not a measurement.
{"formula": "Sn3S4", "space_group": "R-3m", "property": "lattice thermal conductivity", "of": {"temperature_K": 300}, "method": {"name": "harmonic phonons by finite displacements in r²SCAN+rVV10", "program": "Our DFT code for the forces and phonopy 4.13 for the interpolation, with our own scripts for the force constants and sums", "known_error": "In our tests of r²SCAN, 11 of 136 crystals with a measured structure had an imaginary mode, and in 7 crystals whose lowest mode was at 20i to 73i cm⁻¹, VASP's lay within 9 cm⁻¹ of it."}, "notes": ["The electrons are smeared by 0.15 eV, which weakens any anomaly that comes from the Fermi surface.", "In a metal an imaginary mode can depend on the functional: in our test on a compound without moments, one of about 70i cm⁻¹ in r²SCAN was a real 75 in PBEsol.", "The k-points can move a metal's low modes far: in our tests a denser mesh raised one by half in one metal, and made a large imaginary one real in another.", "The values leave out spin–orbit coupling."], "caution": "Some of these results are doubtful; see the notes after them.", "structure": {"cell": {"a": 3.913, "c": 37.184}, "sites": [["Sn", "3a", 0, 0, 0], ["Sn", "6c", 0, 0, 0.2407], ["S", "6c", 0, 0, 0.1283], ["S", "6c", 0, 0, 0.3748]], "relaxed_in": "r²SCAN+rVV10", "starting_structure": "a calculated one from the Alexandria database"}, "values": {"conductivity_W_per_m_K": null}, "ground_state": {"method": "r²SCAN+rVV10", "program": "our DFT code", "energy_above_hull_meV_per_atom": 97, "magnetic_order": "none"}, "notes_on_the_results": {"notes": ["No conductivity was calculated, since the Boltzmann equation needs every phonon to be real.", "There are imaginary modes at 2 of the 4 wavevectors that were calculated. The lowest calculated mode is 49i cm⁻¹ at Γ. It has 71% of its kinetic energy on S and 29% on Sn, and moves the atoms mostly along c. S moves furthest. So the crystal, as calculated, would distort at 0 K, unless zero-point motion prevents it. Heat can make such a structure stable, which harmonic phonons can't show."]}, "run_times": {"this_property": ["Our DFT code, r²SCAN+rVV10 single point (7 atoms, 784 k-points): 16 s on 4 vCPUs (AMD EPYC).", "Our DFT code, r²SCAN+rVV10 single point, 41 runs: from 12 s (7 atoms, 2,048 k-points) to 91 s (14 atoms, 1,024 k-points) on 16 vCPUs (AMD EPYC), summing to 26 min.", "phonopy, phonon spectrum and thermal properties from given force constants (7 atoms): 2 s on 4 vCPUs (AMD EPYC).", "phonopy, phonon density of states from given force constants (7 atoms): 2 s on 4 vCPUs (AMD EPYC).", "Together these used 7.0 vCPU-hours."]}}